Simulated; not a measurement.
{"formula": "AgPtScO4", "space_group": "Imma", "property": "elastic stiffness", "method": {"name": "r²SCAN, from the stresses under strains of about 1% with the atoms relaxed, at 0 K", "program": "dft", "known_error": "In our tests of r²SCAN on semiconductors and insulators without moments, the bulk modulus was typically 6% from the measured one (167 crystals), and the shear modulus 4%, mostly too high (57)."}, "notes": ["The constants are the independent ones, in Voigt's notation, with x along a and y in the plane of a and b.", "The first three moduli are a polycrystal's, as Hill's means of Reuss's and Voigt's bounds, and they give the sound speeds and the Debye temperature. The hydrostatic bulk modulus is a single crystal's, in the limit of zero pressure. The minimum conductivity is Cahill's estimate of what vibrations alone would carry in the same solid fully disordered, at high temperature, and isn't the crystal's.", "An elastically stable crystal can still have unstable vibrations.", "The values leave out spin–orbit coupling.", "The remaining notes are on the crystal's structure and ground state.", "r²SCAN puts Cu's and Ag's filled d levels too high, so such a compound's gap is typically 0.8 to 1.5 eV too narrow, and can close."], "values": {"bulk_modulus_GPa": 143, "shear_modulus_GPa": 34.2, "young_modulus_GPa": 95.0, "poisson_ratio": 0.39, "elastically_stable": true, "elastic_constants_GPa": {"C11": 233, "C12": 108, "C13": 116, "C22": 228, "C23": 122, "C33": 158, "C44": 31.2, "C55": 39.1, "C66": 21.1}, "density_g_per_cm3": 7.53, "hydrostatic_bulk_modulus_GPa": 141, "bulk_modulus_bounds_GPa": [141, 146], "shear_modulus_bounds_GPa": [32.0, 36.4], "universal_anisotropy_index": 0.73, "bulk_over_shear_modulus": 4.2, "young_moduli_along_x_y_z_GPa": [145, 131, 73.4], "linear_compressibilities_along_x_y_z_per_TPa": [1.6, 1.47, 4.02], "longitudinal_sound_speed_km_per_s": 5.01, "transverse_sound_speed_km_per_s": 2.13, "mean_sound_speed_km_per_s": 2.41, "debye_temperature_K": 305, "minimum_lattice_thermal_conductivity_W_per_m_K": 0.93}, "structure": {"cell": {"a": 6.351, "b": 6.472, "c": 8.838}, "sites": [["Ag", "4e", 0, 0.25, 0.6264], ["Pt", "4c", 0.25, 0.25, 0.25], ["Sc", "4a", 0, 0, 0], ["O", "8h", 0, 0.0513, 0.2405], ["O", "8i", 0.2114, 0.25, 0.0199]], "relaxed_in": "r²SCAN", "starting_structure": "a calculated one from the Alexandria database"}, "ground_state": {"method": "r²SCAN", "program": "dft", "energy_above_hull_meV_per_atom": 91, "magnetic_order": "none"}, "run_times": {"this_property": ["r²SCAN relaxation in a fixed cell for the elastic constants, 7 runs (14 atoms, 5×5×5 k-mesh): from 7 s (2 steps) to 15 s (4 steps) on 16 vCPUs (AMD EPYC), summing to 82 s."]}}